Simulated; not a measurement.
{"material": "amorphous Si₀.₈Sc₀.₂O₁.₉ on 4H-SiC", "family": "amorphous insulators on GaN and silicon carbide", "design": {"channel": "4H-SiC", "host": "Si", "guest": "Sc", "share": 0.2, "nitrogen": 0}, "what": "one cell of amorphous Si₀.₈Sc₀.₂O₁.₉", "formula": "Sc8O76Si32", "method": "Quenched from the melt with the learned potential PET-MAD, which also gave the vibrations, and relaxed with its cell in r²SCAN (our DFT code). The gap with vibrations is from one snapshot, so its difference from the gap at rest is noisy. A gap is at Γ. It passes over one filled level for every 20 anions, and up to as many empty ones that are spread over fewer than ten atoms. The optical permittivity is from r²SCAN in VASP.", "check_against_measurements": {"summary": "Barriers for holes were compared with 18 photoemission values from three groups, mostly of simple oxides on GaN. A change of insulator within one group's values was 0.63 eV off, against 1.03 eV for predicting no change, but among the metal oxides alone it was hardly better than predicting no change. Barriers for electrons failed the same check (1.6 eV off, no better than no change), and oxynitrides, the interface's own dipole and the other properties are unchecked.", "properties": {"barrier for holes": {"bar": "missed, with an error in a change of 0.63 eV, where 0.5 was allowed and predicting no change gives 1.03", "least_change_taken_as_resolved": "0.65 eV"}}, "failed": {"barrier for electrons": "an error in a change of 1.63 eV, against a bar of 0.50 and 1.60 for predicting no change"}}, "known_limit": "Against 12 measured cases on GaN and SiC, ten of this method's conduction edges were within about 0.8 eV, as often high as low. MgO's was about 3 eV too low, and that of an oxide of Al and Ti 1.5 eV too high. So a change in the barrier for electrons between insulators was no better than predicting none.", "caveats": ["By our own rule, a cell is partly crystallised if its cations' strongest Bragg peak is over half a perfect crystal's. Glassy ones have 0.15 to 0.4 of it, and some lie between.", "The hybrid's gaps of these glasses can miss those of real films by about 2 eV either way. Silica's is 9.9 eV against a measured 8.9 (Afanas'ev and Stesmans, 2000), and MgO's barriers on GaN are 2.3 eV for holes and 0.1 for electrons, against a measured 1.2 and 2.8 (Supardan and colleagues, 2019)."], "quench_ps": 14.1, "partly_crystallised": false, "density_g_cm3": 2.435, "optical_permittivity_zz": 2.419, "gap_ev": {"r2scan": 5.283, "hse06": 6.375, "dielectric_dependent_pbe0": 8.879, "dielectric_dependent_pbe0_with_vibrations": 8.616}, "cations": {"Sc": {"anions_around": 5.25, "median_bond_angstrom": 2.075}, "Si": {"anions_around": 4.0, "median_bond_angstrom": 1.62}}, "largest_force_left_ev_angstrom": 0.061, "structure_from_learned_potential": {"lattice_angstrom": [[11.965, 0.0, 0.0], [0.0, 11.965, 0.0], [0.0, 0.0, 11.965]], "sites_fractional": [["Sc", 0.0424, 0.6264, 0.9025], ["O", 0.4944, 0.1134, 0.7831], ["O", 0.9514, 0.6248, 0.0404], ["O", 0.4042, 0.3117, 0.8151], ["O", 0.3304, 0.8462, 0.5794], ["O", 0.3925, 0.0228, 0.983], ["Si", 0.8856, 0.5994, 0.1511], ["Sc", 0.0544, 0.3063, 0.5133], ["O", 0.1726, 0.6056, 0.3466], ["Si", 0.4194, 0.8448, 0.6829], ["O", 0.2604, 0.4704, 0.789], ["O", 0.8948, 0.2917, 0.5338], ["Si", 0.1626, 0.2826, 0.9823], ["Si", 0.4111, 0.9056, 0.9189], ["O", 0.2097, 0.264, 0.2513], ["O", 0.9026, 0.0756, 0.8486], ["O", 0.6199, 0.3661, 0.9473], ["Si", 0.0948, 0.9326, 0.9639], ["O", 0.763, 0.112, 0.0091], ["O", 0.3246, 0.0533, 0.5403], ["Si", 0.2469, 0.751, 0.0364], ["Sc", 0.7877, 0.0251, 0.3596], ["O", 0.6748, 0.359, 0.5092], ["O", 0.9805, 0.5777, 0.2484], ["Sc", 0.6285, 0.478, 0.0674], ["Si", 0.1395, 0.4041, 0.7725], ["O", 0.1475, 0.2894, 0.8493], ["O", 0.7962, 0.6928, 0.1927], ["O", 0.887, 0.7093, 0.6106], ["O", 0.3137, 0.0686, 0.1881], ["O", 0.7396, 0.1852, 0.4046], ["O", 0.6563, 0.3457, 0.2], ["O", 0.31, 0.2198, 0.4221], ["O", 0.3029, 0.4313, 0.3709], ["Si", 0.4853, 0.2397, 0.7354], ["Si", 0.3819, 0.4421, 0.8395], ["O", 0.1362, 0.8025, 0.9743], ["O", 0.091, 0.1433, 0.4648], ["O", 0.0611, 0.3987, 0.3582], ["Si", 0.0274, 0.036, 0.5241], ["Si", 0.2753, 0.5024, 0.046], ["O", 0.5622, 0.5409, 0.596], ["Si", 0.3221, 0.3087, 0.3163], ["O", 0.2713, 0.2071, 0.0139], ["O", 0.2494, 0.9222, 0.3782], ["O", 0.5434, 0.9157, 0.8894], ["Si", 0.6855, 0.3506, 0.8318], ["Sc", 0.5812, 0.2178, 0.3028], ["O", 0.1887, 0.0062, 0.0211], ["O", 0.071, 0.0914, 0.2256], ["Sc", 0.162, 0.7958, 0.3015], ["Si", 0.7411, 0.7531, 0.3032], ["Si", 0.9643, 0.992, 0.7648], ["Si", 0.5367, 0.6109, 0.7086], ["O", 0.0479, 0.7245, 0.7707], ["Si", 0.7392, 0.5936, 0.8442], ["O", 0.6966, 0.044, 0.8012], ["O", 0.3646, 0.8018, 0.9937], ["Si", 0.9222, 0.7462, 0.7345], ["Si", 0.8666, 0.6378, 0.5005], ["Si", 0.9958, 0.9856, 0.1786], ["O", 0.2253, 0.6208, 0.9956], ["Si", 0.047, 0.5332, 0.3558], ["O", 0.24, 0.763, 0.169], ["O", 0.1255, 0.9398, 0.5455], ["O", 0.7327, 0.8854, 0.3062], ["O", 0.1804, 0.4094, 0.0329], ["O", 0.4323, 0.2331, 0.6105], ["O", 0.4563, 0.7159, 0.6852], ["O", 0.6753, 0.1107, 0.2133], ["O", 0.9886, 0.0613, 0.6517], ["O", 0.7477, 0.4659, 0.7936], ["O", 0.0338, 0.8782, 0.2491], ["O", 0.6137, 0.7092, 0.3226], ["O", 0.5356, 0.5616, 0.1744], ["O", 0.0483, 0.4849, 0.8275], ["Si", 0.6466, 0.4918, 0.5043], ["O", 0.8279, 0.7187, 0.4019], ["O", 0.8152, 0.4767, 0.1462], ["Si", 0.5344, 0.6017, 0.3004], ["Si", 0.7837, 0.1306, 0.1384], ["O", 0.8532, 0.251, 0.1714], ["O", 0.8252, 0.379, 0.3471], ["O", 0.7786, 0.252, 0.8424], ["O", 0.986, 0.5782, 0.4677], ["O", 0.7013, 0.5894, 0.9717], ["O", 0.4754, 0.5246, 0.7913], ["O", 0.3844, 0.4668, 0.9756], ["O", 0.9891, 0.955, 0.0464], ["O", 0.6035, 0.3041, 0.7322], ["O", 0.353, 0.8855, 0.796], ["O", 0.6492, 0.6587, 0.7644], ["O", 0.2947, 0.5231, 0.1763], ["O", 0.054, 0.2434, 0.0511], ["Si", 0.2954, 0.0809, 0.0559], ["Si", 0.4043, 0.1572, 0.5035], ["O", 0.4385, 0.2919, 0.2572], ["O", 0.5081, 0.1306, 0.4256], ["O", 0.8558, 0.6648, 0.8256], ["O", 0.892, 0.8791, 0.7433], ["Si", 0.786, 0.3649, 0.2194], ["O", 0.5854, 0.5071, 0.3849], ["Si", 0.5702, 0.0007, 0.7849], ["Si", 0.2579, 0.9389, 0.515], ["Si", 0.2967, 0.5498, 0.3077], ["Sc", 0.2188, 0.0935, 0.3152], ["O", 0.1207, 0.3679, 0.6447], ["O", 0.0766, 0.9607, 0.8347], ["O", 0.5299, 0.9277, 0.6746], ["O", 0.4019, 0.6279, 0.3385], ["Sc", 0.0482, 0.2622, 0.2075], ["O", 0.9226, 0.9998, 0.4487], ["O", 0.768, 0.549, 0.5193], ["Si", 0.7869, 0.3006, 0.4571], ["Si", 0.7811, 0.1225, 0.8743], ["O", 0.8693, 0.0381, 0.1989]]}, "structure_after_r2scan": {"lattice_angstrom": [[11.917, -0.2, -0.169], [-0.2, 11.835, -0.202], [-0.169, -0.202, 11.976]], "sites_fractional": [["Sc", 0.0418, 0.6246, 0.8991], ["O", 0.5001, 0.1141, 0.8047], ["O", 0.9567, 0.6291, 0.0402], ["O", 0.4014, 0.3095, 0.8141], ["O", 0.3231, 0.8492, 0.5825], ["O", 0.3959, 0.0214, 0.9947], ["Si", 0.8911, 0.6067, 0.1492], ["Sc", 0.0586, 0.3107, 0.5071], ["O", 0.1758, 0.605, 0.3525], ["Si", 0.4123, 0.8432, 0.6869], ["O", 0.2574, 0.467, 0.7963], ["O", 0.8995, 0.2977, 0.5276], ["Si", 0.162, 0.2717, 0.9839], ["Si", 0.4124, 0.904, 0.9262], ["O", 0.2084, 0.2584, 0.2585], ["O", 0.9104, 0.0879, 0.8492], ["O", 0.6213, 0.3683, 0.9423], ["Si", 0.0969, 0.9307, 0.9661], ["O", 0.7654, 0.1193, 0.0038], ["O", 0.3214, 0.0411, 0.4851], ["Si", 0.243, 0.7492, 0.0352], ["Sc", 0.7879, 0.0299, 0.3571], ["O", 0.6794, 0.3633, 0.5143], ["O", 0.9921, 0.6021, 0.25], ["Sc", 0.6305, 0.4818, 0.0654], ["Si", 0.1363, 0.3958, 0.7778], ["O", 0.1459, 0.2798, 0.8505], ["O", 0.7972, 0.6936, 0.1895], ["O", 0.8942, 0.7164, 0.6081], ["O", 0.3229, 0.0727, 0.2016], ["O", 0.7402, 0.1931, 0.3934], ["O", 0.659, 0.349, 0.1917], ["O", 0.3184, 0.2312, 0.428], ["O", 0.3042, 0.4369, 0.3719], ["Si", 0.4828, 0.2313, 0.7422], ["Si", 0.3811, 0.441, 0.8429], ["O", 0.1339, 0.7981, 0.9671], ["O", 0.094, 0.1468, 0.4669], ["O", 0.0549, 0.3995, 0.3444], ["Si", 0.029, 0.0412, 0.5277], ["Si", 0.2751, 0.5012, 0.0473], ["O", 0.5597, 0.5394, 0.5984], ["Si", 0.3243, 0.3119, 0.3188], ["O", 0.2704, 0.1991, 0.0189], ["O", 0.2191, 0.8895, 0.3729], ["O", 0.5449, 0.915, 0.8964], ["Si", 0.6858, 0.3527, 0.8277], ["Sc", 0.5783, 0.2205, 0.2913], ["O", 0.1934, 0.9924, 0.0414], ["O", 0.0715, 0.0808, 0.2286], ["Sc", 0.125, 0.7736, 0.2838], ["Si", 0.749, 0.7541, 0.3028], ["Si", 0.974, 0.0024, 0.7689], ["Si", 0.5326, 0.6121, 0.7104], ["O", 0.0533, 0.7215, 0.7689], ["Si", 0.7395, 0.5996, 0.8448], ["O", 0.7014, 0.0407, 0.7992], ["O", 0.3639, 0.7991, 0.9977], ["Si", 0.9287, 0.7503, 0.7349], ["Si", 0.8698, 0.6435, 0.4964], ["Si", 0.9868, 0.9804, 0.1725], ["O", 0.2223, 0.6153, 0.993], ["Si", 0.0474, 0.535, 0.3537], ["O", 0.227, 0.7608, 0.166], ["O", 0.1246, 0.9462, 0.5506], ["O", 0.7328, 0.8863, 0.3015], ["O", 0.1819, 0.4011, 0.0365], ["O", 0.426, 0.1992, 0.6204], ["O", 0.4501, 0.7139, 0.6845], ["O", 0.6693, 0.1112, 0.2016], ["O", 0.9945, 0.0693, 0.6558], ["O", 0.7453, 0.4709, 0.7898], ["O", 0.0035, 0.867, 0.2373], ["O", 0.6273, 0.7009, 0.3336], ["O", 0.5384, 0.5603, 0.1756], ["O", 0.0445, 0.4753, 0.8309], ["Si", 0.6429, 0.4937, 0.5051], ["O", 0.8447, 0.7271, 0.3973], ["O", 0.8271, 0.4786, 0.1472], ["Si", 0.5375, 0.5984, 0.3034], ["Si", 0.7807, 0.133, 0.1349], ["O", 0.8548, 0.2544, 0.1763], ["O", 0.8198, 0.3937, 0.3498], ["O", 0.7802, 0.2573, 0.8379], ["O", 0.9838, 0.5744, 0.4655], ["O", 0.7082, 0.5938, 0.973], ["O", 0.4728, 0.5259, 0.7933], ["O", 0.3858, 0.4677, 0.9796], ["O", 0.9858, 0.9524, 0.0383], ["O", 0.5992, 0.3018, 0.7285], ["O", 0.3508, 0.8822, 0.8021], ["O", 0.6463, 0.6646, 0.7699], ["O", 0.2932, 0.5289, 0.1781], ["O", 0.0535, 0.2287, 0.0497], ["Si", 0.3, 0.0776, 0.069], ["Si", 0.4086, 0.1526, 0.4944], ["O", 0.4371, 0.2983, 0.2549], ["O", 0.5156, 0.1395, 0.4212], ["O", 0.8582, 0.6705, 0.8232], ["O", 0.9026, 0.884, 0.7493], ["Si", 0.789, 0.3704, 0.2196], ["O", 0.5759, 0.4983, 0.3862], ["Si", 0.5712, 0.9999, 0.794], ["Si", 0.2479, 0.9244, 0.5031], ["Si", 0.2992, 0.5553, 0.3105], ["Sc", 0.2213, 0.0882, 0.3246], ["O", 0.1212, 0.3625, 0.647], ["O", 0.0873, 0.9741, 0.841], ["O", 0.5235, 0.9294, 0.6804], ["O", 0.4091, 0.6338, 0.3407], ["Sc", 0.0487, 0.2524, 0.2066], ["O", 0.92, 0.0051, 0.451], ["O", 0.761, 0.5642, 0.5132], ["Si", 0.7876, 0.3093, 0.4546], ["Si", 0.7869, 0.128, 0.8711], ["O", 0.8651, 0.041, 0.1927]]}, "run_times": ["r²SCAN and HSE06 on the channel's crystal in our DFT code (8 atoms): 8 s on 16 vCPUs (Intel Xeon).", "melt, quench and vibrations of the glass with PET-MAD, 6 runs (116 atoms): 1,742 to 3,213 s each on 4 vCPUs (AMD EPYC, Intel Xeon).", "r²SCAN relaxation of the glass in our DFT code, 6 runs (116 atoms): 104 to 599 s each on 16 vCPUs (AMD EPYC, Intel Xeon).", "levels of the glass in our DFT code, once with HSE06 and twice with dielectric-dependent PBE0, 6 runs (116 atoms): 260 to 508 s each on 16 vCPUs (AMD EPYC, Intel Xeon).", "melt and quench of the insulator on the channel with PET-MAD, 10 runs (296 atoms): 792 to 1,860 s each on 16 vCPUs (AMD EPYC, Intel Xeon).", "r²SCAN relaxation of the stack in our DFT code, 10 runs (392 atoms): 234 to 524 s each on 16 vCPUs (AMD EPYC, Intel Xeon)."]}